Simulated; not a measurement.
{"formula": "FeNiIr2", "space_group": "I4/mmm", "property": "orbital make-up of the electronic states", "method": {"name": "r²SCAN, with Löwdin's projections of the states", "program": "our DFT code", "known_error": "In our tests on 61 crystals, our DFT code and VASP agreed within 0.05 eV on a centre and 1 point on a share nine times in ten, but another choice of orbitals often changes a share by 10 to 60% of itself, and typically moves a centre by 0.1 eV, or by 0.3 for an early metal's d and 0.7 for a metal's p."}, "notes": ["Our DFT code projects the states on free atoms' orbitals, made orthogonal by Löwdin's method, and our own script averages over energy, so counts and shares are approximate.", "A shell's centre is the mean energy of the middle 80% of its filled states, over all its element's atoms, and its marks are the means around their 10% and 90% points. Its count includes its share of the bonds, so a formally empty shell has one too.", "Energies are from the Fermi level, and states are counted down to −12 eV. A shell may have gaps between its marks, so its centre is a mean and needn't be a level. Weight in a distant band can pull a mark far out, and the centre too.", "Densities of states are of both spins, and are converged to about 5%, except beside narrow peaks and in dips. Those at the Fermi level are averaged over about 0.1 eV, so beside a steep edge they take in its tail.", "The rest of the states lies in shells that aren't named, such as most elements' outer s, or in no orbital, as between the atoms. Most metals' empty p shells aren't projected on, so their neighbours' counts and shares take in part of that weight.", "These states are calculated without spin–orbit coupling, which would split Ir 5d.", "The remaining notes are on the crystal's structure and ground state.", "r²SCAN puts the magnetic metals Cr, Fe and Co too low in energy beside many of their compounds, so one that has been made can seem unstable, most of all where that element is among its competing phases.", "r²SCAN can give a metal moments that are too large, or that the real one lacks, and can choose the wrong order."], "caution": "The crystal's structure or ground state is in some doubt; see the notes after the results.", "values": {"filled_shells": {"Fe 3d": {"electrons_per_atom": 6.5, "centre_eV": -3.62, "lower_mark_eV": -5.8, "upper_mark_eV": -1.2}, "Ni 3d": {"electrons_per_atom": 8.7, "centre_eV": -2.38, "lower_mark_eV": -4.7, "upper_mark_eV": -0.8}, "Ir 5d": {"electrons_per_atom": 8.0, "centre_eV": -3.43, "lower_mark_eV": -6.0, "upper_mark_eV": -0.8}}, "states_at_the_fermi_level_per_eV_per_atom": 0.57, "mean_states_per_eV_per_atom_in_ranges_from_the_fermi_level": {"−1.5 to 0 eV": 1.21, "−0.3 to 0 eV": 0.74, "0 to 0.3 eV": 0.63, "0 to 1.5 eV": 0.91}, "shares_at_the_fermi_level_percent": {"Ir 5d": 55, "Ni 3d": 21, "Fe 3d": 14, "the rest": 10}, "states_at_the_fermi_level_per_eV_per_atom_of_its_element": {"Fe 3d": 0.32, "Ni 3d": 0.49, "Ir 5d": 0.62}}, "structure": {"cell": {"a": 3.832, "c": 7.005}, "sites": [["Fe", "2a", 0, 0, 0], ["Ni", "2b", 0, 0, 0.5], ["Ir", "4d", 0, 0.5, 0.25]], "relaxed_in": "r²SCAN", "starting_structure": "a calculated one from the Alexandria database"}, "ground_state": {"method": "r²SCAN", "program": "our DFT code", "energy_above_hull_meV_per_atom": 32, "magnetic_order": "antiferromagnetic"}, "notes_on_the_results": {"notes": ["Within 1.5 eV of the Fermi level the density of states, per eV and atom and averaged over about 0.1 eV, is highest (1.62) at −1.40 eV. Within 1.5 eV of the Fermi level it is lowest (0.55) at +0.05 eV.", "The remaining notes are on the crystal's structure and ground state.", "A non-collinear magnetic order, of which none was calculated, is likely to be lower."]}, "run_times": {"this_property": ["Our DFT code, r²SCAN single point with density of states (8 atoms, 448 k-points, 2,700-point k-mesh for the density of states, spin-polarised): 33 s on 16 vCPUs (Intel Xeon)."]}}